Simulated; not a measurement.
{"formula": "MoRh", "space_group": "Pmma", "property": "shifts of the vibrations at Γ with pressure", "method": {"name": "harmonic modes at Γ, from force constants by perturbation theory in r²SCAN, in cells with 2% less and more volume, with the shape and atoms relaxed", "program": "The DFT code, with our own scripts for the modes and their slopes", "known_error": "In our only test on a metal, Sb, the slope was nearly twice the measured one, while in 14 insulators without moments, half of 62 measured slopes, all under 10 cm⁻¹ per GPa, were met within 0.4."}, "notes": ["A Grüneisen parameter is −d ln ν/d ln V, and a slope is that times the frequency over the bulk modulus, both at zero pressure and 0 K.", "Under 50 cm⁻¹ neither a Grüneisen parameter nor a slope counts as a value, since a small error in the forces can change them much.", "In our tests, two codes' Grüneisen parameters differed by up to 0.15 for lines above 170 cm⁻¹, and mostly by up to 0.4 for those from 90 to 150, and none under 90 was compared. For a line near 90 cm⁻¹ that pressure softens fast, they were −5.9 and −4.4.", "The k-points can move a metal's low modes far: in our tests a denser mesh raised one by half in one metal, and made a large imaginary one real in another."], "caution": "Some of these results are doubtful; see the notes after them.", "structure": {"cell": {"a": 4.406, "b": 2.734, "c": 4.807}, "sites": [["Mo", "2e", 0.25, 0, 0.1709], ["Rh", "2f", 0.25, 0.5, 0.6738]], "relaxed_in": "r²SCAN", "starting_structure": "a calculated one from the Materials Project"}, "values": {"highest_mode_slope_cm-1_per_GPa": 2.2, "highest_mode_gruneisen_parameter": 2.94, "least_gruneisen_parameter_of_modes_from_50_cm-1": 1.34, "modes": [{"frequency_cm-1": 44, "symmetry": "B2g", "allowed_in": "Raman", "gruneisen_parameter": null, "slope_cm-1_per_GPa": null, "kinetic_energy_and_motion": "Mo 88%"}, {"frequency_cm-1": 123, "symmetry": "B3g", "allowed_in": "Raman", "gruneisen_parameter": 2.1, "slope_cm-1_per_GPa": 0.9, "kinetic_energy_and_motion": "Mo 89%"}, {"frequency_cm-1": 143, "symmetry": "B3g", "allowed_in": "Raman", "gruneisen_parameter": 1.9, "slope_cm-1_per_GPa": 0.9, "kinetic_energy_and_motion": "Rh 89%"}, {"frequency_cm-1": 179, "symmetry": "B2u", "allowed_in": "infrared", "gruneisen_parameter": 2.33, "slope_cm-1_per_GPa": 1.5, "kinetic_energy_and_motion": "Mo 52%, Rh 48%"}, {"frequency_cm-1": 190, "symmetry": "Ag", "allowed_in": "Raman", "gruneisen_parameter": 1.34, "slope_cm-1_per_GPa": 0.9, "kinetic_energy_and_motion": "Rh 59%, Mo 41%"}, {"frequency_cm-1": 195, "symmetry": "B3u", "allowed_in": "infrared", "gruneisen_parameter": 2.47, "slope_cm-1_per_GPa": 1.7, "kinetic_energy_and_motion": "Mo 52%, Rh 48%"}, {"frequency_cm-1": 214, "symmetry": "B2g", "allowed_in": "Raman", "gruneisen_parameter": 2.91, "slope_cm-1_per_GPa": 2.2, "kinetic_energy_and_motion": "Rh 88%"}, {"frequency_cm-1": 217, "symmetry": "B1u", "allowed_in": "infrared", "gruneisen_parameter": 2.6, "slope_cm-1_per_GPa": 2.0, "kinetic_energy_and_motion": "Mo 52%, Rh 48%"}, {"frequency_cm-1": 218, "symmetry": "Ag", "allowed_in": "Raman", "gruneisen_parameter": 2.94, "slope_cm-1_per_GPa": 2.2, "kinetic_energy_and_motion": "Mo 59%, Rh 41%"}], "bulk_modulus_GPa": 286, "percent_change_of_axes_for_1_percent_of_volume": {"a": 0.3, "b": 0.34, "c": 0.36}}, "ground_state": {"method": "r²SCAN", "program": "dft", "energy_above_hull_meV_per_atom": 0, "magnetic_order": "none"}, "notes_on_the_results": {"notes": ["The line at 44 cm⁻¹ would turn imaginary within the range of volume, so its slope holds only close to the relaxed crystal.", "If it's really a metal, free electrons largely hide the infrared lines.", "A separate calculation of its harmonic spectrum, by frozen waves, found no imaginary mode at its own wavevectors."]}, "run_times": {"this_property": ["r²SCAN relaxation in a fixed cell, 8 runs (4 atoms, 3,520 k-points): from 6 s (1 step) to 17 s (3 steps) on 16 vCPUs (AMD EPYC), summing to 82 s.", "r²SCAN DFPT Γ-point phonons with their ground state, 3 runs (4 atoms, 3,400 k-points): 3.7 to 4.0 min each on 16 vCPUs (AMD EPYC), summing to 12 min.", "Together these used 3.5 vCPU-hours."]}}